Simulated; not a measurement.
{"formula": "SrCa2O3", "space_group": "P-3m1", "property": "point defect", "of": {"defect": "interstitial Sr"}, "method": {"name": "r²SCAN supercell at one k-point, searched from several starting structures in PBEsol, corrected for its size, and set against HSE06's band edges", "program": "VASP 6.6.1, with our DFT code for the band edges and the permittivity, and pydefect 0.10.1 for the correction"}, "notes": ["Charges from +2 to −2 were calculated, in a supercell of 54 atoms whose images lie 10.4 Å apart. There, at one mean-value k-point, away from Γ, VASP relaxed twelve defect structures with PBEsol, and then, with r²SCAN, the best at each charge that the defect held. A relaxation stops, often at its first step in the second functional, once it is predicted to gain under 4 meV more in the first or 8 meV in the second, and that gain is counted. One that runs out of steps may have up to 50 meV left. The size correction (after Kumagai and Oba) uses a static permittivity of 15.2 to 15.3 by axis.", "The remaining notes are on the crystal's structure and ground state.", "The gap in r²SCAN is typically 20 to 30% too narrow, by our tests."], "caution": "Some of these results are doubtful; see the notes after them.", "values": {"host_band_gap_eV": 5.0, "stable_charges": [2, 1, 0], "transition_levels": [{"charges": "+2/+1", "above_valence_band_eV": 4.87, "below_conduction_band_eV": 0.13, "kind": "shallow donor"}, {"charges": "+1/0", "above_valence_band_eV": 4.97, "below_conduction_band_eV": 0.03, "kind": "shallow donor"}], "formation_energy_with_fermi_level_at_valence_band_top_eV": {"+2": -1.31, "+1": 3.56, "0": 8.53}, "formation_energy_with_fermi_level_in_mid_gap_eV": 3.69, "growth_for_these_energies": {"favours_the_defect": "most", "chemical_potentials_from_elements_at_0_K_eV": {"Sr": 0.0}, "in_equilibrium_with": ["the phases into which the crystal would decompose, in its place", "elemental Sr"]}, "opposite_growth": {"chemical_potentials_from_elements_at_0_K_eV": {"Sr": -4.85}, "in_equilibrium_with": ["the phases into which the crystal would decompose, in its place", "O₂ gas at 1000 K and 1 bar", "solid SrO from the Materials Project"], "adds_to_formation_energy_eV": 4.85}}, "structure": {"cell": {"a": 3.474, "c": 8.536}, "sites": [["Sr", "1a", 0, 0, 0], ["Ca", "2d", "1/3", "2/3", 0.3401], ["O", "1b", 0, 0, 0.5], ["O", "2d", "1/3", "2/3", 0.8198]], "relaxed_in": "r²SCAN", "starting_structure": "a calculated one from the Open Quantum Materials Database"}, "ground_state": {"method": "r²SCAN", "program": "our DFT code", "energy_above_hull_meV_per_atom": 25, "magnetic_order": "none"}, "notes_on_the_results": {"notes": ["Aligned by the mean electrostatic potential, HSE06's valence-band top lies 0.73 eV below r²SCAN's, and its conduction-band bottom 0.35 eV above r²SCAN's, whose gap is 3.92 eV with the supercell's settings. Unless it is said below, a deep level stays put while those edges move, so its depth changes by that edge's shift.", "The level (+2/+1) is shallow: no deeper state of its electron was found by a search that began in PBEsol, and a hydrogen-like model with a calculated band mass of 0.55 free-electron masses binds it by roughly 0.13 eV. The level (+1/0) is shallow: no deeper state of its electron was found by a search that began in PBEsol, and a hydrogen-like model with a calculated band mass of 0.55 free-electron masses binds it by roughly 0.032 eV.", "At a charge of +2, it has 6 O at 2.33 to 2.75 Å and 1 Ca at 2.56 Å, and one Ca atom has moved 2.1 Å away from it.", "At a charge of 0 it or the atoms near it can rearrange, but the best such structure that was found misses being stable by 0.57 eV where it comes nearest: it has 4 O at 2.27 Å, 3 Ca at 2.55 to 2.60 Å and 1 Sr at 2.67 Å.", "These energies put the crystal 25 meV per atom above its competing phases of other formulas, which is within the functional's error, so it is taken as level with them, which narrows the chemical potentials' range or fixes them.", "These numbers aren't settled, and are only for information. With the Fermi level at the valence-band top, the formation energy came out at 19.13 eV at a charge of −2.", "With the Fermi level at the valence-band top, the formation energy is 13.99 eV at a charge of −1. By these runs that charge is never stable, and in a larger cell the defect may not keep it.", "O₂ is taken as no richer than at 1000 K and 1 bar, and all else is at 0 K. With the Fermi level less than 0.66 eV above the valence-band top its energy is below zero, so it would form until it had pushed the Fermi level back.", "Only its likeliest places were calculated, so a lower one may have been missed. At a charge of +2 it has pushed one Ca so far that it may have taken that atom's site, and left that atom as the interstitial. The two may then cost less apart. Only the nearest neighbours are listed, so longer bonds may be left out. HSE06 often makes so wide a gap too narrow, by a few tenths of an eV or, in the widest, by over 2 eV, so levels may lie further from one edge or both than is given, and one just inside the true gap may be missed. The edges' error also passes into the formation energies of charged states, and of those with a shallow or localised carrier."], "on_the_method": {"known_error": "This sort of defect wasn't checked systematically, but donors' levels deeper than 0.1 eV were 0.4 eV from measured ones on average, and anion vacancies' 0.6 eV; formation energies were 0.5 eV off for Schottky and Frenkel pairs, nearly all in halides, and a like calculation of neutral oxygen vacancies was 0.8 eV off."}}, "run_times": {"this_property": ["Our DFT code, r²SCAN single point (6 atoms, 144 k-points): 4 s on 4 vCPUs (AMD EPYC).", "Our DFT code, HSE06 single point with band energies (6 atoms, 81 k-points, bands at 1 k-point): 15 s on 16 vCPUs (AMD EPYC).", "Our DFT code, r²SCAN single point with band energies (6 atoms, 243 k-points, bands at 4 k-points): 5 s on 4 vCPUs (AMD EPYC).", "Our DFT code, r²SCAN DFPT Γ-point phonons, permittivity and Born charges with their ground state (6 atoms, 144 k-points, further k-points of its own for the field's response): 31 s on 4 vCPUs (AMD EPYC).", "pydefect, finite-size charge corrections, 13 runs: 2 to 3 s each on 4 vCPUs (AMD EPYC), summing to 28 s.", "Its runs, timed or not, include those on the perfect crystal, and any on an element, but not those behind its hull of competing phases."]}}